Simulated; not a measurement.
{"formula": "Mg3Mn2Ga7", "space_group": "C2/c", "property": "relaxed structure and formation energy", "method": {"name": "r²SCAN", "program": "dft", "known_error": "On magnetic metals in our tests, it missed measured formation enthalpies by 0.08 eV per atom and volumes by 2% on average. Its competing phases and elements may have used any of our builds. Put on one zero, their energies agreed within 0.13 meV per atom in nine of ten, but about one magnetic run in fifty ended in another state."}, "notes": ["The hull is built from a list of measured and predicted phases of these elements, in the same method. Most of those were relaxed by a learned potential and then loosely by DFT, which in a few left the potential's cell as it was.", "In our tests the cohesive energies of 22 transition metals missed by 0.4 eV per atom on average, and a compound carries its elements' errors in proportion.", "The states at the Fermi level are averaged over about 0.1 eV.", "A label such as Mg1 counts that element's sites, in the structure's order.", "The formation energy is relative to hcp Mg, antiferromagnetic δ-Mn (lower in r²SCAN than its usual form) and α-Ga.", "Our list of phases has no other structure of this formula, so none was compared.", "A non-collinear magnetic order, of which none was calculated, may be lower.", "r²SCAN can give a metal moments that are too large, or that the real one lacks, and can choose the wrong order."], "structure": {"cell": {"a": 9.219, "b": 9.715, "c": 9.427, "beta": 93.22}, "sites": [["Mg", "4e", 0, 0.1412, 0.25], ["Mg", "8f", 0.1854, 0.449, 0.3056], ["Mn", "8f", 0.2421, 0.2678, 0.8664], ["Ga", "4e", 0, 0.7792, 0.25], ["Ga", "8f", 0.0509, 0.3761, 0.0146], ["Ga", "8f", 0.1196, 0.0576, 0.9721], ["Ga", "8f", 0.2266, 0.325, 0.6052]], "relaxed_in": "r²SCAN", "before_relaxation": {"source": "a guess, made by putting other elements into another crystal's structure, and relaxing or resizing it with learned potentials", "space_group": "C2/c", "cell": {"a": 9.235, "b": 9.623, "c": 9.506, "beta": 93.38}, "sites": [["Mg", "4e", 0, 0.1338, 0.25], ["Mg", "8f", 0.1782, 0.4466, 0.3044], ["Mn", "8f", 0.2431, 0.2704, 0.8653], ["Ga", "4e", 0, 0.7859, 0.25], ["Ga", "8f", 0.0499, 0.3718, 0.0156], ["Ga", "8f", 0.1235, 0.0547, 0.9735], ["Ga", "8f", 0.2252, 0.3269, 0.6039]]}}, "values": {"formation_energy_eV_per_atom": -0.115, "energy_above_hull_meV_per_atom": 70, "cohesive_energy_eV_per_atom": 2.74, "band_gap_eV": 0.0, "states_at_fermi_level_per_eV_per_atom": 0.41, "unenhanced_sommerfeld_coefficient_mJ_per_K2_per_mol_of_atoms": 0.97, "density_g_per_cm3": 5.29, "volume_Å3_per_atom": 17.56, "magnetic_order": "antiferromagnetic", "kind_of_order_is_decided_in_this_method": true, "net_moment_μB_per_formula_unit": 0.0, "dimensions_of_bonding": 3, "is_polar": false, "nearest_neighbours_Å": {"Mn–Ga": 2.47, "Ga–Ga": 2.52, "Mg–Mn": 2.76}, "neighbours": {"Mg1": "2 Mn at 2.82 Å, 9 Ga at 2.82 to 3.52 Å and 4 Mg (2 at 3.47 and 2 at 3.51 Å)", "Mg2": "2 Mn at 2.76 and 2.85 Å, 9 Ga at 2.88 to 3.40 Å and 3 Mg (1 at 3.47, 1 at 3.51 and 1 at 3.52 Å)", "Mn": "6 Ga at 2.47 to 2.57 Å, 1 Mn at 2.54 Å and 3 Mg (1 at 2.76, 1 at 2.82 and 1 at 2.85 Å)", "Ga1": "2 Mn at 2.47 Å (159° apart), 6 Ga (2 at 2.75, 2 at 2.80 and 2 at 2.93 Å) and 3 Mg (2 at 3.40 and 1 at 3.52 Å)", "Ga2": "2 Mn at 2.54 and 2.57 Å, 5 Ga at 2.59 to 3.19 Å and 4 Mg at 2.92 to 3.24 Å", "Ga3": "5 Ga at 2.55 to 3.19 Å, 2 Mn at 2.56 and 2.57 Å and 4 Mg (1 at 2.88, 2 at 3.01 and 1 at 3.26 Å)", "Ga4": "4 Ga at 2.52 to 2.79 Å, 1 Mn at 2.52 Å and 4 Mg at 2.82 to 3.07 Å"}, "lowest_mixture_of_other_formulas": [{"formula": "Mg2MnGa3", "space_group": "Cmcm", "share_of_atoms": 0.7, "formation_energy_eV_per_atom": -0.204, "structure_is_from": "the Materials Project"}, {"formula": "MnGa4", "space_group": "Im-3m", "share_of_atoms": 0.25, "formation_energy_eV_per_atom": -0.14, "structure_is_from": "the Materials Project"}, {"formula": "MgGa2", "space_group": "P6_3/mmc", "share_of_atoms": 0.05, "formation_energy_eV_per_atom": -0.149, "structure_is_from": "the Materials Project"}], "energy_above_that_mixture_meV_per_atom": 70}, "notes_on_the_results": {"notes": ["DFT reaches this structure both by itself and after a learned potential has taken the relaxation's first steps. No distortion of lower symmetry was looked for, except any that an order of spins or orbitals brings, so the crystal may be unstable against one.", "The relaxed crystal is itself among the listed phases, one built by analogy with a form of Mg₃Co₂Ga₇."]}, "run_times": {"relaxation_and_ground_state": ["The learned potential PET-OMat, first guess at the structure, which DFT may not use (24 atoms): 8 s on 4 vCPUs (Intel Xeon).", "r²SCAN single point, 22 runs: from 12 s (24 atoms, 108 k-points, light settings) to 2.2 min (24 atoms, 240 k-points, spin-polarised) on 16 vCPUs (Intel Xeon), summing to 18 min.", "r²SCAN relaxation, 4 runs (spin-polarised): from 23 s (24 atoms, 36 k-points, 4 steps) to 2.1 min (24 atoms, 96 k-points, 7 steps) on 16 vCPUs (Intel Xeon), summing to 5.3 min.", "r²SCAN single point with band energies (24 atoms, 240 k-points, bands at 161 k-points, spin-polarised): 4.1 min on 16 vCPUs (Intel Xeon).", "Together these used 7.3 vCPU-hours."]}}